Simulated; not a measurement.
{"formula": "Ba6IrSb2", "space_group": "P2_1/c", "property": "relaxed structure and formation energy", "method": {"name": "r²SCAN+rVV10", "program": "our DFT code"}, "notes": ["A learned potential took the relaxation's first steps, and DFT finished it. No distortion of lower symmetry was looked for, except any that an order of spins or orbitals brings, so the crystal may be unstable against one.", "The values with spin–orbit coupling rest on a further run, with no atom moved and the spins started along c. All the others leave it out. In our tests on six compounds, our DFT code and VASP differed by 0.01 eV per atom on average in the coupling's effect on the formation energy.", "The hull is built from a list of measured and predicted phases of these elements, in the same method. Most of those were relaxed by a learned potential and then loosely by DFT, which in a few left the potential's cell as it was.", "In our tests the cohesive energies of 22 transition metals missed by 0.4 eV per atom on average, and a compound carries its elements' errors in proportion.", "A label such as Ba1 counts that element's sites, in the structure's order.", "The formation energy is relative to bcc Ba, fcc Ir and rhombohedral Sb.", "Our list of phases has no other structure of this formula, so none was compared.", "r²SCAN+rVV10 can give a metal moments that are too large, or that the real one lacks, and can choose the wrong order."], "caution": "Some of these results are doubtful; see the notes after them.", "structure": {"cell": {"a": 7.82, "b": 9.255, "c": 13.229, "beta": 124.49}, "sites": [["Ba", "4e", 0.1281, 0.0378, 0.2558], ["Ba", "4e", 0.2143, 0.7034, 0.0587], ["Ba", "4e", 0.3774, 0.1618, 0.0562], ["Ir", "2a", 0, 0, 0], ["Sb", "4e", 0.2939, 0.1092, 0.7438]], "relaxed_in": "r²SCAN+rVV10", "before_relaxation": {"source": "a calculated one from the Alexandria database", "space_group": "P2_1/c", "cell": {"a": 8.018, "b": 9.102, "c": 13.809, "beta": 124.79}, "sites": [["Ba", "4e", 0.1294, 0.0382, 0.2529], ["Ba", "4e", 0.2266, 0.7004, 0.0594], ["Ba", "4e", 0.3713, 0.1697, 0.0571], ["Ir", "2a", 0, 0, 0], ["Sb", "4e", 0.2843, 0.1008, 0.7462]]}}, "values": {"formation_energy_eV_per_atom": -0.779, "energy_above_hull_meV_per_atom": 65, "cohesive_energy_eV_per_atom": 3.73, "band_gap_eV": 0.0, "states_at_fermi_level_per_eV_per_atom": 0.2, "unenhanced_sommerfeld_coefficient_mJ_per_K2_per_mol_of_atoms": 0.46, "density_g_per_cm3": 5.3, "volume_Å3_per_atom": 43.84, "magnetic_order": "ferromagnetic", "kind_of_order_is_decided_in_this_method": false, "net_moment_μB_per_formula_unit": 0.99, "formation_energy_with_spin_orbit_eV_per_atom": -0.764, "band_gap_with_spin_orbit_eV": 0.0, "states_at_fermi_level_with_spin_orbit_per_eV_per_atom": 0.25, "dimensions_of_bonding": 3, "is_polar": false, "nearest_neighbours_Å": {"Ba–Ir": 2.96, "Ba–Sb": 3.49}, "neighbours": {"Ba1": "1 Ir at 2.96 Å and 2 Sb at 3.55 and 3.57 Å", "Ba2": "1 Ir at 3.08 Å and 3 Sb (1 at 3.61, 1 at 3.64 and 1 at 3.82 Å)", "Ba3": "1 Ir at 3.00 Å and 3 Sb (1 at 3.49, 1 at 3.59 and 1 at 3.83 Å)", "Ir": "6 Ba (2 at 2.96, 2 at 3.00 and 2 at 3.08 Å) [octahedron, angles 86 to 94°]", "Sb": "8 Ba at 3.49 to 3.83 Å"}, "lowest_mixture_of_other_formulas": [{"formula": "Ba5IrSb2", "space_group": "Pnma", "share_of_atoms": 0.684, "formation_energy_eV_per_atom": -0.941, "structure_is_by_analogy": true}, {"formula": "Ba6Ir", "space_group": "Pnma", "share_of_atoms": 0.179, "formation_energy_eV_per_atom": -0.159, "structure_is_from": "Alexandria"}, {"formula": "Ba5Sb3", "space_group": "P6_3/mcm", "share_of_atoms": 0.137, "formation_energy_eV_per_atom": -1.262, "structure_is_from": "the Materials Project"}], "energy_above_that_mixture_meV_per_atom": 65}, "notes_on_the_results": {"notes": ["The states at the Fermi level are averaged over about 0.1 eV. Its bands overlap so little that this average may be what gives it most of them, so they and the Sommerfeld coefficient are only rough.", "A rougher run with slight opposed spins ended close enough in energy to parallel spins that those may not be the lowest, so the kind of order isn't decided.", "It has no gap, as the valence and conduction bands overlap, by at least 0.14 eV.", "With spin–orbit coupling it has no gap, as the valence and conduction bands, of both spins together, overlap by at least 0.12 eV. Without it there is none, as they overlap by at least 0.14 eV. The two overlaps come from different k-points, so a change in them needn't all be the coupling's.", "Its bands, in r²SCAN+rVV10, touch or overlap only slightly, and that functional can close a real gap."], "on_the_method": {"known_error": "On compounds with a large volume per atom in our tests, it missed measured formation enthalpies by 0.06 eV per atom and volumes by 1.7% on average. Its competing phases and elements may have used any of our builds. Put on one zero, their energies agreed within 0.13 meV per atom in nine of ten, but about one magnetic run in fifty ended in another state."}}, "run_times": {"relaxation_and_ground_state": ["The learned potential PET-MAD, first guess at the structure, which DFT may not use (18 atoms): 9 s on 4 vCPUs (AMD EPYC).", "Our DFT code, r²SCAN+rVV10 single point, 10 runs: from 15 s (18 atoms, 60 k-points, light settings) to 1.7 min (18 atoms, 60 k-points, spin-polarised, light settings) on 16 vCPUs, summing to 9.2 min.", "Our DFT code, r²SCAN+rVV10 relaxation, 4 runs (18 atoms): from 30 s (120 k-points, 2 steps) to 1.8 min (48 k-points, spin-polarised, 6 steps) on 16 vCPUs, summing to 4.5 min.", "Our DFT code, r²SCAN+rVV10 single point with band energies, 4 runs (18 atoms, 120 k-points, spin-polarised): from 2.2 min (bands at 46 k-points) to 3.4 min (bands at 112 k-points) on 16 vCPUs (Intel Xeon), summing to 11 min.", "Our DFT code, r²SCAN+rVV10 single point with density of states (18 atoms, 36 k-points, 288-point k-mesh for the density of states, spin-polarised): 96 s on 16 vCPUs (Intel Xeon).", "Our DFT code, r²SCAN+rVV10+SOC single point with density of states (18 atoms, 36 k-points, 288-point k-mesh for the density of states): 4.8 min on 16 vCPUs (Intel Xeon).", "Our DFT code, r²SCAN+rVV10+SOC single point with band energies (18 atoms, 36 k-points, bands at 18 k-points): 3.1 min on 16 vCPUs (Intel Xeon).", "Together these used 9.1 vCPU-hours."]}}